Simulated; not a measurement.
{"formula": "UO2", "space_group": "Fm-3m", "property": "relaxed structure and formation energy", "method": {"name": "r²SCAN+U (U = 1 eV on uranium)", "program": "dft", "known_error": "On oxides and halides of Ce and uranium in our tests, it missed measured formation enthalpies by 0.04 eV per atom on average."}, "notes": ["A learned potential took the relaxation's first steps, and DFT finished it. No distortion of lower symmetry was looked for, except any that an order of spins or orbitals brings, so the crystal may be unstable against one.", "The values with spin–orbit coupling rest on a further run, with no atom moved and the spins started along c. All the others leave it out.", "The hull is built from a list of measured and predicted phases of these elements, in the same method. Most of those were relaxed by a learned potential and then loosely by DFT, which in a few left the potential's cell as it was.", "The energies of the metals with a U, and of O₂, F₂ and Cl₂, each have a shift that is fitted to measured formation enthalpies.", "A real form can lie above another if it is made at high pressure or temperature. DFT can also misrank two forms, as r²SCAN puts rutile above anatase, and hcp Co above bcc.", "The moments on uranium are the spins alone, without the orbital moment, which opposes the spin and is usually as large or larger. The real moments on uranium, and their order, may be quite different, or they may vanish.", "Uranium has no stable isotope, so this crystal is radioactive.", "Its gap is called direct or indirect in the zone of the magnetic cell, which is twice as large as the crystal's primitive cell and folds its bands.", "The formation energy isn't corrected for spin–orbit coupling.", "In our tests on UO₂, CeO₂ and CeF₃, the gap in r²SCAN+U was about 1 to 3 eV too narrow (against the measured gaps in Chen and Kaltsoyannis, J. Phys. Chem. C 126, 11426, 2022; Lukens et al., Chemical Science, 2023; and Itoh et al., Journal of Luminescence, 2009).", "r²SCAN+U can choose the wrong magnetic order, or give one to a crystal that really has none."], "caution": "Some of these results are doubtful; see the notes after them.", "structure": {"cell": {"a": 5.486}, "sites": [["U", "4a", 0, 0, 0], ["O", "8c", 0.25, 0.25, 0.25]], "relaxed_in": "r²SCAN+U (U = 1 eV on uranium)", "before_relaxation": {"source": "a measured one from the Crystallography Open Database", "space_group": "Fm-3m", "cell": {"a": 5.468}, "sites": [["U", "4a", 0, 0, 0], ["O", "8c", 0.25, 0.25, 0.25]]}}, "values": {"formation_energy_eV_per_atom": -3.682, "energy_above_hull_meV_per_atom": 14, "band_gap_eV": 1.21, "gap_is_direct": false, "least_direct_gap_eV": 1.26, "density_g_per_cm3": 10.86, "volume_Å3_per_atom": 13.76, "magnetic_order": "antiferromagnetic", "kind_of_order_is_decided_in_this_method": true, "net_moment_μB_per_formula_unit": 0.0, "band_gap_with_spin_orbit_eV": 1.13, "dimensions_of_bonding": 3, "is_polar": false, "nearest_neighbours_Å": {"U–O": 2.38}, "neighbours": {"U": "8 O at 2.38 Å [UO₈ cube]", "O": "4 U at 2.38 Å"}, "shortest_distances_of_other_pairs_Å": {"U–U": 3.88}, "lowest_mixture_of_other_formulas": [{"formula": "U13O24", "space_group": "P1", "share_of_atoms": 0.726, "formation_energy_eV_per_atom": -3.566, "structure_is_by_analogy": true}, {"formula": "U2O5", "space_group": "C2/c", "share_of_atoms": 0.275, "formation_energy_eV_per_atom": -3.477, "structure_is_by_analogy": true}], "energy_above_that_mixture_meV_per_atom": -141}, "measured": ["Measured at an unlisted temperature: a = 5.468 Å (Wyckoff, Crystal Structures, volume 1, 1963; COD 9009049). The relaxed volume is 1.0% larger.", "The measured enthalpy of formation is −3.748 eV per atom, at 298 K, taken here to be of the form with space group Fm-3m (quoted by the Engineering ToolBox).", "The measured band gap is 2.1 eV, as the energy of the lowest critical point, at an unstated temperature, by spectroscopic ellipsometry, on a single crystal, taken here to be of the form with space group Fm-3m (Mock et al., Applied Physics Letters, 2019).", "The measured magnetic order is antiferromagnetic, in a transverse 3-k pattern, by neutron diffraction, at low temperature (quoted by Wilkins et al., arXiv:cond-mat/0403535, 2004).", "The measured ordered moment of its U atoms is 1.74 μB (quoted by Wang et al., arXiv:1201.5003, 2012). In U the orbital moment opposes the spin and is often the larger, so the measured moment can't be compared with a calculated spin, and any nearness of the two is chance.", "The measured Néel temperature is 30.8 K (quoted by Adnan et al., arXiv:2412.05448, 2024).", "The measured Weiss temperature is −220 K, on a bulk sample (quoted by Orozco et al., Angewandte Chemie International Edition, 2026).", "The measured effective moment of the f ion is 3.06 μB, up to 350 K, from the magnetic susceptibility, on a single crystal (Adnan et al., arXiv:2412.05448, 2024).", "The measured positron lifetime in the perfect crystal is 169 ps, on annealed sintered disks (Barthe et al., Physica Status Solidi (c), 2007).", "The measured bulk modulus is 209 GPa (quoted by Wang et al., arXiv:1201.5003, 2012).", "The measured isotropic shear modulus is 83 GPa (quoted by Wang et al., arXiv:1201.5003, 2012). In a magnet, the spins and their domains can soften a measured modulus.", "The measured isotropic Young's modulus is 221 GPa (quoted by Wang et al., arXiv:1201.5003, 2012). In a magnet, the spins and their domains can soften a measured modulus.", "The measured isotropic Poisson's ratio is 0.324 (quoted by Wang et al., arXiv:1201.5003, 2012).", "The measured Debye temperature is 385 K (quoted by Wang et al., arXiv:1201.5003, 2012).", "The measured melting point is 3126 ± 55 K, by laser heating and pyrometry (Böhler et al., Journal of Nuclear Materials, 2014).", "The measured heat capacity is 21.2 J/(K·mol of atoms), at 298.15 K (quoted by the CRC Handbook of Chemistry and Physics, 2000).", "The measured standard entropy is 25.67 J/(K·mol of atoms), at 298.15 K (quoted by the CRC Handbook of Chemistry and Physics, 2000).", "The measured mean linear thermal expansion is 10.52 × 10⁻⁶/K, a mean over that range, from 299 to 1,273 K, by x-ray diffraction, on a polycrystal (Kempter and Elliott, The Journal of Chemical Physics, 1959).", "The measured thermal conductivity of the lattice is 9.7 W/(m K), at room temperature (quoted by Maldonado et al., arXiv:1603.06882, 2016).", "Another published value of the thermal conductivity of the lattice is 7.6 W/(m K), at 300 K, on a single crystal (quoted by Shrestha et al., arXiv:1910.08014, 2019).", "The measured highest Raman-active phonon that isn't an LO mode is 445 cm⁻¹, at room temperature, by Raman spectroscopy, on a powder (Milena-Pérez et al., Scientific Reports, 2023).", "The measured static permittivity is 21.1, from the Lyddane–Sachs–Teller relation, at room temperature, by infrared ellipsometry, on a single crystal (Knight et al., Journal of Applied Physics, 2020).", "The measured electronic permittivity is 5.1, at room temperature, by optical reflectivity, on a single crystal (quoted by Shi et al., arXiv:0911.3733, 2009).", "The measured elastic constants are C₁₁ = 389.3 GPa, C₁₂ = 118.7 GPa and C₄₄ = 59.7 GPa (quoted by Wang et al., arXiv:1201.5003, 2012). In a magnet, the spins and their domains can soften a measured modulus.", "A measured enthalpy of formation is usually for about 298 K, and from the elements in their standard states. It includes zero-point motion and the heat that the compound and its elements take up from 0 K, which a calculated formation energy leaves out.", "A measured gap includes the effects of vibrations and of spin–orbit coupling, which usually narrow it, and an optical one is lower again by the exciton's binding. Where the gap is indirect, a value that isn't said to be direct or indirect may be the lowest direct gap.", "A real order can be non-collinear, or repeat over a longer distance than any of the few arrangements that are calculated.", "An ordered moment that is measured by neutrons includes the orbital part, and in an antiferromagnet is lowered by zero-point fluctuations of the spins, while a calculated one is the spin within a sphere.", "Measured: band gap 1.87 eV (approximate value).", "Measured: band gap 2.0 eV (fluorite).", "Measured: band gap 2.3 eV.", "Measured: density 10.95 g/cm³ (uraninite, synthetic).", "Measured: density 10.96 g/cm³ (293 K).", "Measured: formation enthalpy -1085 kJ/mol (cubic, 298 K).", "Measured: formation enthalpy -1084 kJ/mol (CaF2 type, 298 K).", "Measured: formation enthalpy -270 kcal/mol (298 K).", "Measured: volume 13.63 Å³/atom (diffraction)."], "notes_on_the_results": {"notes": ["The formation energy is relative to uranium's fitted energy and O₂'s fitted energy.", "The crystal lies 14 meV per atom above another structure of this formula, one from our own calculations in space group Cmce. That structure has a formation energy of −3.696 eV per atom and 13.7 Å³ per atom, and is listed with 6 atoms in its primitive cell. On its own mesh of k-points, that structure's gap is 0.9 eV in r²SCAN+U (a full calculation may find another magnetic order, and a gap that differs by about 1 eV).", "The relaxed crystal is itself among the listed phases, one from the Materials Project, and the Materials Project or the COD lists a sample in its space group.", "An order of the f orbitals strains the crystal by up to 2.7% and shifts atoms by up to 0.01 Å, which is averaged out in the structure that is given. Before that averaging, U has 8 O (4 at 2.33, 2 at 2.42 and 2 at 2.43 Å).", "Occupations of the f shells' natural orbitals, out of 1 for each spin, with U = 1 eV on uranium: U, majority 0.99, 0.98, 0.15, 0.08, 0.06, 0.05 × 2 and minority 0.13, 0.06, 0.05 × 2, 0.04 × 2, 0.03. These 5f orbitals are found without spin–orbit coupling, which would mix them, so the real states are combinations of them.", "The electrons with a U may settle in several states, and this is the lowest that a search found in this cell. The orbitals with a U have less symmetry than the starting structure, and the atoms were free to follow. An order of f orbitals can distort a crystal far more here than it really does."]}, "run_times": {"relaxation_and_ground_state": ["r²SCAN+U single point, 19 runs: from 4 s (3 atoms, 6×6×6 k-mesh, spin-polarised) to 76 s (6 atoms, 256 k-points, spin-polarised, light settings) on 4 vCPUs (AMD EPYC), summing to 9.3 min.", "r²SCAN+U search for the lowest filling of the orbitals, 3 runs (spin-polarised, light settings): from 6 s to 19 s (both of those: 3 atoms, 4×4×4 k-mesh) on 4 vCPUs (AMD EPYC), summing to 32 s.", "r²SCAN+U relaxation, 4 runs (3 atoms, spin-polarised): from 29 s (8×8×8 k-mesh, 7 steps) to 84 s (8×8×8 k-mesh, 11 steps) on 4 vCPUs (AMD EPYC), summing to 3.6 min.", "r²SCAN+U relaxation (6 atoms, 500 k-points, spin-polarised, 11 steps): 67 s on 16 vCPUs (AMD EPYC).", "r²SCAN+U single point with band energies, 2 runs (6 atoms, 500 k-points, spin-polarised): 13 s (bands at 55 k-points) and 23 s (bands at 202 k-points) on 16 vCPUs.", "r²SCAN+U single point with band energies (6 atoms, 72 k-points, bands at 14 k-points, spin-polarised): 15 s on 4 vCPUs (Intel Xeon Platinum 8375C).", "r²SCAN+U+SOC single point with band energies (6 atoms, 72 k-points, bands at 14 k-points): 44 s on 4 vCPUs (AMD EPYC).", "Together these used 85 vCPU-minutes."]}}